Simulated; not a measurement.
{"formula": "ZnCo2O4", "space_group": "Fd-3m", "property": "relaxed structure and ground state", "method": {"name": "optB86b-vdW", "program": "VASP 6.6.1", "in_general": "The crystal is relaxed with density functional theory in VASP, a plane-wave PAW code, using optB86b-vdW, a nonlocal van der Waals functional, with spin. DFT starts from a learned potential's guess (PET-MAD or PET-OMat) where that lies near the starting structure, and from the starting structure too where the guess goes far. A few collinear magnetic orders are tried wherever a moment survives, and the relaxation keeps the starting symmetry unless such an order lowers it. All this is at 0 K, for perfectly ordered crystals, without zero-point energy, spin–orbit coupling or a Hubbard U. VASP gives the energies, forces and stresses, and our own optimiser moves the atoms and the cell, with the stress corrected for the finite cutoff."}, "values": {"volume_Å3_per_atom": 9.47, "density_g_per_cm3": 6.19, "formation_energy_eV_per_atom": -1.382, "band_gap_eV": 0.81, "least_direct_gap_eV": 0.81, "magnetic_order": "none"}, "structure": {"origin_choice": 2, "cell": {"a": 8.094}, "sites": [["Zn", "8a", 0.125, 0.125, 0.125], ["Co", "16d", 0.5, 0.5, 0.5], ["O", "32e", 0.2645, 0.2645, 0.2645]], "relaxed_in": "optB86b-vdW", "starting_structure": "a calculated one from the Materials Project", "before_relaxation": {"space_group": "Fd-3m", "origin_choice": 2, "cell": {"a": 8.067}, "sites": [["Zn", "8a", 0.125, 0.125, 0.125], ["Co", "16d", 0.5, 0.5, 0.5], ["O", "32e", 0.2641, 0.2641, 0.2641]]}}, "notes_on_the_results": {"notes": ["Relaxed ZnCo₂O₄: space group Fd-3m, 14 atoms in the primitive cell, 9.47 Å³ per atom, 6.19 g/cm³", "Neighbours: Zn has 4 O at 1.96 Å [ZnO₄ tetrahedron]. Co has 6 O at 1.91 Å [CoO₆ octahedron, angles 83 to 97°]. O has 3 Co at 1.91 Å and 1 Zn at 1.96 Å. The shortest Co–Co distance is 2.86 Å, Zn–Co 3.36 Å and Zn–Zn 3.50 Å.", "Formation energy: −1.382 eV per atom, from hcp Zn (space group P6_3/mmc), ferromagnetic hcp Co (space group P6_3/mmc) and O₂ molecules.", "Magnetism: no moments. No lower state came from starting with parallel or opposed spins.", "Band gap (optB86b-vdW): 0.81 eV, direct, at a point near k = (0.92, 0, 0). Here k is in the reciprocal axes of the conventional cell."]}, "run_times": {"this_calculation": ["VASP, optB86b-vdW single point, 7 runs (14 atoms): from 31 s (4×4×4 k-mesh, light settings) to 5.3 min (5×5×5 k-mesh, spin-polarised, light settings) on 16 vCPUs, summing to 18 min.", "VASP, optB86b-vdW single point, 2 runs (28 atoms, 54 k-points, spin-polarised, light settings): 6.2 to 70 min each on 32 vCPUs.", "The learned potential PET-OMat, finite-difference Hessian to precondition DFT's relaxation (14 atoms): 21 s on 4 vCPUs (AMD EPYC).", "VASP, optB86b-vdW relaxation (14 atoms, 4×4×4 k-mesh, 3 steps): 2.0 min on 16 vCPUs (Intel Xeon).", "VASP, optB86b-vdW single point with band energies (14 atoms, 6×6×6 k-mesh, bands at 56 k-points): 2.8 min on 16 vCPUs (AMD EPYC).", "Together these used 47 vCPU-hours."]}}